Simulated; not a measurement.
{"formula": "Ba3Ti2O7", "space_group": "I4/mmm", "property": "lattice thermal conductivity", "of": {"temperature_K": 300}, "method": {"name": "harmonic phonons by finite displacements in r²SCAN", "program": "Our DFT code for the forces and phonopy 4.13 for the interpolation, with our own scripts for the force constants and sums", "known_error": "In our tests of r²SCAN, 11 of 136 crystals with a measured structure had an imaginary mode, and in 7 crystals whose lowest mode was at 20i to 73i cm⁻¹, VASP's lay within 9 cm⁻¹ of it."}, "notes": ["Wavevectors q are in the reciprocal axes of the conventional cell.", "The remaining notes are on the crystal's structure and ground state.", "The gap in r²SCAN is typically 20 to 30% too narrow, by our tests."], "caution": "Some of these results are doubtful; see the notes after them.", "structure": {"cell": {"a": 4.004, "c": 21.34}, "sites": [["Ba", "2a", 0, 0, 0], ["Ba", "4e", 0, 0, 0.1833], ["Ti", "4e", 0, 0, 0.405], ["O", "2b", 0, 0, 0.5], ["O", "4e", 0, 0, 0.3142], ["O", "8g", 0, 0.5, 0.0945]], "relaxed_in": "r²SCAN", "starting_structure": "a calculated one from the Alexandria database"}, "values": {"conductivity_W_per_m_K": null}, "ground_state": {"method": "r²SCAN", "program": "our DFT code", "energy_above_hull_meV_per_atom": 7, "magnetic_order": "none"}, "notes_on_the_results": {"notes": ["No conductivity was calculated, since the Boltzmann equation needs every phonon to be real.", "There are imaginary modes at 3 of the 4 wavevectors that were calculated. The lowest calculated mode is 165i cm⁻¹ at the zone-boundary point q = (0, 0, 1). It has 52% of its kinetic energy on O and 48% on Ti, and moves the atoms mostly perpendicular to c. O moves furthest. So the crystal would distort at 0 K, unless zero-point motion prevents it. Heat can make such a structure stable, which harmonic phonons can't show."]}, "run_times": {"this_property": ["Our DFT code, r²SCAN single point (12 atoms, 200 k-points): 23 s on 4 vCPUs (AMD EPYC).", "Our DFT code, r²SCAN single point, 37 runs: from 12 s (12 atoms, 200 k-points) to 33 s (24 atoms, 100 k-points) on 16 vCPUs (AMD EPYC), summing to 15 min.", "Our DFT code, r²SCAN DFPT permittivity and Born charges with their ground state (12 atoms, 100 k-points, further k-points of its own for the field's response): 10 s on 16 vCPUs (AMD EPYC).", "phonopy, phonon spectrum and thermal properties from given force constants (12 atoms): 3 s on 4 vCPUs (AMD EPYC).", "phonopy, phonon density of states from given force constants (12 atoms): 2 s on 4 vCPUs (AMD EPYC).", "Together these used 4.0 vCPU-hours."]}}